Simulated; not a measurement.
{"formula": "La2Pd3Zn4Ga", "space_group": "P-4m2", "property": "electric field gradients and quadrupole couplings", "method": {"name": "r²SCAN", "program": "our DFT code", "known_error": "In our tests on 74 crystals, 83 quadrupole couplings of various elements lay typically 10% from the measured ones, and within 25% four times in five, though small ones can be far off."}, "notes": ["The gradients are for atoms at rest. Vzz is the tensor's principal value of largest size. A coupling is the size of eQVzz/h, for the isotope's tabulated quadrupole moment Q (Stone, IAEA, INDC(NDS)-0833, 2021). A site's number counts its element's sites in the structure's order."], "caution": "Some of these results are doubtful; see the notes after them.", "structure": {"cell": {"a": 4.267, "c": 10.676}, "sites": [["La", "2g", 0, 0.5, 0.2453], ["Pd", "1a", 0, 0, 0], ["Pd", "2g", 0, 0.5, 0.631], ["Zn", "1c", 0.5, 0.5, 0.5], ["Zn", "1d", 0, 0, 0.5], ["Zn", "2g", 0, 0.5, 0.8689], ["Ga", "1b", 0.5, 0.5, 0]], "relaxed_in": "r²SCAN", "starting_structure": "a calculated one from the Alexandria database"}, "values": {"sites": {"La": {"Vzz_1e21_V_per_m2": 3.63, "asymmetry": 0.33, "isotope": "139La", "quadrupole_coupling_size_MHz": 18.1, "highest_NQR_line_MHz": 3.83}, "Pd1": {"Vzz_1e21_V_per_m2": 3.56, "asymmetry": 0.0, "isotope": "105Pd", "quadrupole_coupling_size_MHz": 56.9, "highest_NQR_line_MHz": 17.1}, "Pd2": {"Vzz_1e21_V_per_m2": -6.76, "asymmetry": 0.19, "isotope": "105Pd", "quadrupole_coupling_size_MHz": 108, "highest_NQR_line_MHz": 32.1}, "Zn1": {"Vzz_1e21_V_per_m2": 1.01, "asymmetry": 0.0, "isotope": "67Zn", "quadrupole_coupling_size_MHz": 2.98, "highest_NQR_line_MHz": 0.893}, "Zn2": {"Vzz_1e21_V_per_m2": 0.16, "asymmetry": 0.0, "isotope": "67Zn", "quadrupole_coupling_size_MHz": 0.467, "highest_NQR_line_MHz": 0.14}, "Zn3": {"Vzz_1e21_V_per_m2": -1.94, "asymmetry": 0.18, "isotope": "67Zn", "quadrupole_coupling_size_MHz": 5.71, "highest_NQR_line_MHz": 1.7}, "Ga": {"Vzz_1e21_V_per_m2": -5.72, "asymmetry": 0.0, "Vzz_axis": "along c", "isotope": "69Ga", "quadrupole_coupling_size_MHz": 23.7, "highest_NQR_line_MHz": 11.8}}}, "ground_state": {"method": "r²SCAN", "program": "our DFT code", "energy_above_hull_meV_per_atom": 51, "magnetic_order": "none"}, "notes_on_the_results": {"notes": ["By Löwdin's projections, Ga's p orbital along the axis of Vzz holds 1.05 electrons, and the two across it 0.93 each on average. These counts move charge from anions to cations, so they compare only between sites with like neighbours, and to about 0.03 electron. In our tests an imbalance of under 0.2 electron followed the gradient poorly.", "The gradient at Pd1 and Pd2 is what is left of large parts that cancel. In our repeats of gradients over 0.3 × 10²¹ V/m² that passed our other checks, our DFT code's and VASP's sizes differed by over a quarter at 3 of 36 sites of Pd and 12 of 55 of Pt.", "At La, Pd1, Pd2, Zn1, Zn2 and Zn3, a coarser mesh of k-points may change the gradient by up to a quarter, or by 0.04 × 10²¹ V/m² where it is small."]}, "run_times": {"this_property": ["Our DFT code, r²SCAN single point with electric field gradients (10 atoms, 1,960 k-points): 34 s on 16 vCPUs (AMD EPYC).", "Our DFT code, r²SCAN single point with electric field gradients (10 atoms, 968 k-points): 63 s on 4 vCPUs (AMD EPYC).", "Our DFT code, r²SCAN single point (10 atoms, 432 k-points): 40 s on 4 vCPUs (AMD EPYC).", "Together these used 16 vCPU-minutes."]}}